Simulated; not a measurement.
{"formula": "MgSn3Br2Cl6", "space_group": "C2/m", "property": "relaxed structure and formation energy", "method": {"name": "r²SCAN+rVV10", "program": "dft"}, "notes": ["A learned potential took the relaxation's first steps, and DFT finished it. No distortion of lower symmetry was looked for, except any that an order of spins or orbitals brings, so the crystal may be unstable against one.", "The values with spin–orbit coupling rest on a further run, with no atom moved. All the others leave it out.", "The hull is built from a list of measured and predicted phases of these elements, in the same method. Most of those were relaxed by a learned potential and then loosely by DFT, which in a few left the potential's cell as it was.", "A label such as Sn1 counts that element's sites, in the structure's order.", "Our list of phases has no other structure of this formula, so none was compared.", "The gap of a halide in r²SCAN+rVV10 is typically 25 to 35% too narrow, by our tests."], "structure": {"cell": {"a": 14.217, "b": 7.871, "c": 6.203, "beta": 92.76}, "sites": [["Mg", "2a", 0, 0, 0], ["Sn", "2d", 0, 0.5, 0.5], ["Sn", "4e", 0.25, 0.25, 0], ["Br", "4i", 0.3152, 0, 0.6866], ["Cl", "4i", 0.1485, 0, 0.2284], ["Cl", "8j", 0.072, 0.2318, 0.7716]], "relaxed_in": "r²SCAN+rVV10", "before_relaxation": {"source": "a calculated one from the Alexandria database", "space_group": "C2/m", "cell": {"a": 14.284, "b": 8.036, "c": 6.422, "beta": 93.22}, "sites": [["Mg", "2a", 0, 0, 0], ["Sn", "2d", 0, 0.5, 0.5], ["Sn", "4e", 0.25, 0.25, 0], ["Br", "4i", 0.3177, 0, 0.6996], ["Cl", "4i", 0.1504, 0, 0.2176], ["Cl", "8j", 0.0706, 0.2336, 0.7747]]}}, "values": {"formation_energy_eV_per_atom": -1.296, "energy_above_hull_meV_per_atom": 85, "cohesive_energy_eV_per_atom": 3.22, "band_gap_eV": 2.31, "gap_is_direct": false, "least_direct_gap_eV": 2.45, "density_g_per_cm3": 3.61, "volume_Å3_per_atom": 28.89, "magnetic_order": "none", "formation_energy_with_spin_orbit_eV_per_atom": -1.287, "band_gap_with_spin_orbit_eV": 2.27, "least_direct_gap_with_spin_orbit_eV": 2.4, "dimensions_of_bonding": 3, "is_polar": false, "nearest_neighbours_Å": {"Mg–Cl": 2.49, "Sn–Cl": 2.84, "Sn–Br": 2.92}, "neighbours": {"Mg": "6 Cl (2 at 2.49 and 4 at 2.55 Å) [MgCl₆ octahedron]", "Sn1": "4 Cl at 2.86 Å and 2 Br at 2.92 Å [SnCl₄Br₂ octahedron, angles 85 to 95°]", "Sn2": "4 Cl (2 at 2.84 and 2 at 2.86 Å) and 2 Br at 2.95 Å [SnCl₄Br₂ octahedron, angles 76 to 104°]", "Br": "3 Sn (1 at 2.92 and 2 at 2.95 Å)", "Cl1": "1 Mg at 2.49 Å and 2 Sn at 2.86 Å", "Cl2": "1 Mg at 2.55 Å and 2 Sn at 2.84 and 2.86 Å"}, "shortest_distances_of_other_pairs_Å": {"Sn–Sn": 3.94}, "lowest_mixture_of_other_formulas": [{"formula": "SnBrCl", "space_group": "Pnma", "share_of_atoms": 0.5, "formation_energy_eV_per_atom": -1.038, "structure_is_from": "OQMD"}, {"formula": "MgCl2", "space_group": "R-3m", "share_of_atoms": 0.25, "formation_energy_eV_per_atom": -2.229, "structure_is_from": "the Materials Project"}, {"formula": "SnCl2", "space_group": "Pnma", "share_of_atoms": 0.25, "formation_energy_eV_per_atom": -1.218, "structure_is_from": "the Materials Project"}], "energy_above_that_mixture_meV_per_atom": 85}, "notes_on_the_results": {"notes": ["Through its 6 Cl, Mg shares edges with 4 Sn, and corners with 4 Sn. Through its 2 Br and 4 Cl, Sn1 shares corners with 4 Mg and 8 Sn (Sn–Cl/Br–Sn 123 to 125°). Through its 2 Br and 4 Cl, Sn2 shares edges with 2 Mg and 2 Sn, and corners with 4 Sn (Sn–Cl/Br–Sn 123 to 125°).", "The formation energy is relative to hcp Mg, grey Sn, solid Br₂ and Cl₂ molecules.", "No moments survive from a start with parallel spins.", "The band gap is indirect, from the zone-boundary point k = (0.5, 0.5, 0) to Γ. The least direct gap lies at Γ. Here k is in the reciprocal axes of the conventional cell."], "on_the_method": {"known_error": "On compounds with a large volume per atom in our tests, it missed measured formation enthalpies by 0.06 eV per atom and volumes by 1.7% on average. Its competing phases and elements may have used any of our builds. Put on one zero, their energies agreed within 0.13 meV per atom in nine of ten, but about one magnetic run in fifty ended in another state."}}, "run_times": {"relaxation_and_ground_state": ["The learned potential PET-MAD, first guess at the structure, which DFT may not use (12 atoms): 10 s on 4 vCPUs (AMD EPYC).", "r²SCAN+rVV10 single point, 2 runs (12 atoms): 12 s (24 k-points) and 19 s (30 k-points, spin-polarised) on 4 vCPUs (Intel Xeon).", "r²SCAN+rVV10 single point (12 atoms, 120 k-points): 8 s on 16 vCPUs (Intel Xeon).", "r²SCAN+rVV10 relaxation (12 atoms, 30 k-points, 5 steps): 10 s on 16 vCPUs (Intel Xeon).", "r²SCAN+rVV10 single point with band energies (12 atoms, 30 k-points, bands at 68 k-points): 13 s on 16 vCPUs (Intel Xeon).", "r²SCAN+rVV10 single point with band energies (12 atoms, 30 k-points, bands at 12 k-points): 12 s on 4 vCPUs (Intel Xeon).", "r²SCAN+rVV10+SOC single point with band energies (12 atoms, 24 k-points, bands at 11 k-points): 9 s on 16 vCPUs (AMD EPYC).", "Together these used 14 vCPU-minutes."]}}